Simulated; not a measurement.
{"formula": "V3W2Ru", "space_group": "P4/mmm", "property": "Bader charges", "method": {"name": "r²SCAN, with Bader's analysis of the density", "program": "our DFT code", "known_error": "In our tests on over 100 crystals, our DFT code's and VASP's mean charges of an element differed by 0.01 e in the median, and by about 0.3 e at most, in perchlorates, where our DFT code's match a calculation with all the electrons."}, "notes": ["Sites are numbered by element in the order of the structure's list, and are given only where an element's atoms differ by 0.05 e or more.", "A Bader charge is not an oxidation state: in a salt it's usually smaller, and in an alloy it also counts how the atoms share the space.", "Our own script averages the atoms' charges, and gives any maximum of the density on a bond between two like atoms of a non-metal or metalloid to those atoms.", "Electrons between the atoms, as in an electride, count as an atom's unless the density has a maximum there.", "The values leave out spin–orbit coupling."], "structure": {"cell": {"a": 3.038, "c": 9.159}, "sites": [["V", "1a", 0, 0, 0], ["V", "2g", 0, 0, 0.336], ["W", "2h", 0.5, 0.5, 0.1687], ["Ru", "1d", 0.5, 0.5, 0.5]], "relaxed_in": "r²SCAN", "starting_structure": "a calculated one from the Alexandria database"}, "values": {"mean_charges_e": {"V": 0.87, "W": -0.71, "Ru": -1.17}, "charges_of_unlike_sites_e": {"V1": 0.77, "V2": 0.91}, "mean_basin_volumes_Å3": {"V": 9.8, "W": 18.4, "Ru": 18.3}}, "ground_state": {"method": "r²SCAN", "program": "our DFT code", "energy_above_hull_meV_per_atom": 36, "magnetic_order": "none"}, "run_times": {"this_property": ["Our DFT code, r²SCAN single point with Bader charges (6 atoms, 1,014 k-points): 14 s on 4 vCPUs (AMD EPYC)."]}}